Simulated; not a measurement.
{"formula": "CuAl3P2Se2", "space_group": "P-4m2", "property": "point defect", "of": {"defect": "P on Se's site"}, "method": {"name": "r²SCAN supercell at one k-point, searched from several starting structures in PBEsol, corrected for its size, and set against HSE06's band edges", "program": "VASP 6.6.1, with our DFT code for the band edges and the permittivity, and pydefect 0.10.1 for the correction"}, "notes": ["Charges from +1 to −1 were calculated, in a supercell of 64 atoms whose images lie 11.0 Å apart. There, at one mean-value k-point, away from Γ, VASP relaxed nine defect structures with PBEsol, and then, with r²SCAN, the best at each charge that the defect held. A relaxation stops, often at its first step in the second functional, once it is predicted to gain under 4 meV more in the first or 8 meV in the second, and that gain is counted. One that runs out of steps may have up to 50 meV left. The size correction (after Kumagai and Oba) uses a static permittivity of 9.1 to 9.2 by axis.", "Only the nearest neighbours are listed, so longer bonds may be left out.", "The remaining notes are on the crystal's structure and ground state.", "r²SCAN puts Cu's and Ag's filled d levels too high, so such a compound's gap is typically 0.6 to 1.1 eV too narrow, and can close."], "caution": "Some of these results are doubtful; see the notes after them.", "values": {"host_band_gap_eV": 1.91, "stable_charges": [0, -1], "transition_levels": [{"charges": "0/-1", "above_valence_band_eV": 0.43, "below_conduction_band_eV": 1.48}], "formation_energy_with_fermi_level_at_valence_band_top_eV": {"0": 1.1, "-1": 1.53}, "formation_energy_with_fermi_level_in_mid_gap_eV": 0.57, "growth_for_these_energies": {"favours_the_defect": "most", "chemical_potentials_from_elements_at_0_K_eV": {"P": -0.22, "Se": -0.83}, "in_equilibrium_with": ["the phases into which the crystal would decompose, in its place", "solid AlP from the Materials Project", "solid CuAlSe₂ from the Materials Project", "solid Cu₂P from Alexandria", "solid CuP₂ from the Materials Project"]}, "opposite_growth": {"chemical_potentials_from_elements_at_0_K_eV": {"P": -0.46, "Se": -0.99}, "in_equilibrium_with": ["the phases into which the crystal would decompose, in its place", "elemental Cu", "solid AlP from the Materials Project", "solid CuAlSe₂ from the Materials Project", "solid CuAl₅Se₈ (structure by analogy)"], "adds_to_formation_energy_eV": 0.08}, "unpaired_electrons": {"0": 1, "-1": 0}}, "structure": {"cell": {"a": 3.891, "c": 11.126}, "sites": [["Cu", "1a", 0, 0, 0], ["Al", "1d", 0, 0, 0.5], ["Al", "2f", 0.5, 0.5, 0.2558], ["P", "2g", 0, 0.5, 0.3773], ["Se", "2g", 0, 0.5, 0.8731]], "relaxed_in": "r²SCAN", "starting_structure": "a calculated one, made by putting other elements into a structure from the Materials Project or the Crystallography Open Database and relaxing it with the learned potential PET-OMat"}, "ground_state": {"method": "r²SCAN", "program": "our DFT code", "energy_above_hull_meV_per_atom": 6, "magnetic_order": "none"}, "notes_on_the_results": {"notes": ["Aligned by the mean electrostatic potential, HSE06's valence-band top lies 0.67 eV below r²SCAN's, and its conduction-band bottom 0.03 eV above r²SCAN's, whose gap is 1.20 eV with the supercell's settings. Unless it is said below, a deep level stays put while those edges move, so its depth changes by that edge's shift.", "At a charge of 0 the hole has a wide orbital made of the band's own states, so that hole's energy is counted from the valence-band top, and moves with it from r²SCAN to HSE06.", "At a charge of −1, it has 2 Cu at 2.23 Å and 2 Al at 2.29 Å, where Se had 2 Cu at 2.40 Å and 2 Al at 2.42 Å. At a charge of 0, with one unpaired electron and 72% of the atoms' spin on two Cu, one P and two Se, it has 2 Cu at 2.25 Å and 2 Al at 2.32 Å, where Se had 2 Cu at 2.40 Å and 2 Al at 2.42 Å.", "These energies put the crystal 6 meV per atom above its competing phases of other formulas, which is within the functional's error, so it is taken as level with them, which narrows the chemical potentials' range or fixes them.", "The following capture's numbers are only for information, and aren't settled, since a carrier has a wide orbital, which so small a cell confines. At a charge of 0 the defect can capture an electron from the conduction-band bottom, which frees 1.48 eV. The atoms then move, by 1.4 amu^½ Å in mass-weighted distance, and give 0.11 eV to phonons, so the emission peaks at 1.37 eV. Of that relaxation, 0.04 eV is the correction for the cell's size, mostly for the ions' polarisation beyond it. The motion and its forces are only those within the cell. They relax too little within the cell for the phonons' energy to be told from noise, but by a classical estimate the band is 0.18 eV wide at half its height at 300 K. As it came, that energy is 38 meV, for a Huang–Rhys factor of 2.9, which is only for information. The two states' parabolas cross 4.3 eV up, which is the classical barrier to capture without light. Any error in HSE06's gap passes into these energies.", "These further numbers aren't settled. At a charge of 0 the search for a trapped hole found one that is bound by 0.32 eV, but only 24% of it lies on its leading atom. The distortion that traps the hole costs 0.72 eV, so that its light would peak at 0.87 eV.", "With the Fermi level at the valence-band top, the formation energy is 1.40 eV at a charge of +1. By these runs that charge is never stable, and in a larger cell the defect may not keep it.", "With the Fermi level less than 0.38 eV below the conduction-band bottom its energy is below zero, so it would form until it had pushed the Fermi level back."], "on_the_method": {"known_error": "This sort of defect wasn't checked systematically, but donors' levels deeper than 0.1 eV were 0.4 eV from measured ones on average, and anion vacancies' 0.6 eV; formation energies were 0.5 eV off for Schottky and Frenkel pairs, nearly all in halides, and a like calculation of neutral oxygen vacancies was 0.8 eV off."}}, "run_times": {"this_property": ["Our DFT code, r²SCAN single point (8 atoms, 50 k-points): 7 s on 4 vCPUs (AMD EPYC).", "Our DFT code, HSE06 single point with band energies (8 atoms, 147 k-points, bands at 3 k-points): 71 s on 16 vCPUs (AMD EPYC).", "Our DFT code, r²SCAN single point with band energies (8 atoms, 128 k-points, bands at 4 k-points): 8 s on 4 vCPUs (AMD EPYC).", "Our DFT code, r²SCAN DFPT Γ-point phonons, permittivity and Born charges with their ground state (8 atoms, 128 k-points, further k-points of its own for the field's response): 35 s on 16 vCPUs (AMD EPYC).", "pydefect, finite-size charge corrections, 15 runs: 2 to 3 s each on 4 vCPUs, summing to 35 s.", "Its runs, timed or not, include those on the perfect crystal, and any on an element, but not those behind its hull of competing phases."]}}